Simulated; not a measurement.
{"formula": "Rb3U3Ge2O13", "space_group": "P-62c", "property": "altermagnetism and spin splitting", "method": {"name": "r²SCAN+U (U = 1 eV on uranium)", "program": "dft", "known_error": "Its classing of a given order agreed with a second analysis for all 137 antiferromagnets in our tests, and r²SCAN overstated the largest splitting by 40% in the one metal that we set against photoemission (Yang et al., arXiv:2405.12575)."}, "notes": ["These values belong to the calculated collinear order, which may well not be the real one, and another order would have others.", "The splittings leave out spin–orbit coupling, and are between each band and the same band of the other spin at its k-point. A mean splitting is over a mesh of 251 k-points that is skewed to keep off the planes where symmetry allows no splitting. Bands are paired in order of energy, which understates a splitting where they cross.", "The remaining notes are on the crystal's structure and ground state.", "The moments on uranium are the spins alone, without the orbital moment, which opposes the spin and is usually as large or larger. The real moments on uranium, and their order, may be quite different, or they may vanish.", "In our tests on UO₂, CeO₂ and CeF₃, the gap in r²SCAN+U was about 1 to 3 eV too narrow (against the measured gaps in Chen and Kaltsoyannis, J. Phys. Chem. C 126, 11426, 2022; Lukens et al., Chemical Science, 2023; and Itoh et al., Journal of Luminescence, 2009).", "With spin–orbit coupling a gap in r²SCAN+U is usually too narrow, so it needn't be nearer the real one than the gap without.", "r²SCAN+U can choose the wrong magnetic order, or give one to a crystal that really has none."], "caution": "The crystal's structure or ground state is in some doubt; see the notes after the results.", "values": {"is_altermagnet": true, "largest_spin_moment_within_a_sphere_μB": 0.91, "wave_type": "d", "mean_splitting_in_the_top_1_eV_of_filled_states_eV": 0.0, "mean_splitting_in_the_bottom_1_eV_of_empty_states_eV": 0.003, "largest_splitting_in_those_filled_states_eV": 0.001, "is_clearly_below_other_sorts_of_order": false, "best_other_order_less_best_altermagnet_meV_per_magnetic_atom": 0.0}, "structure": {"cell": {"a": 9.844, "c": 8.46}, "sites": [["Rb", "6h", 0.4159, 0.028, 0.25], ["U", "6g", 0.7615, 0, 0], ["Ge", "4f", "1/3", "2/3", 0.043], ["O", "2c", "1/3", "2/3", 0.25], ["O", "6g", 0.1852, 0, 0], ["O", "6h", 0.0127, 0.7596, 0.25], ["O", "12i", 0.1776, 0.6875, 0.5222]], "relaxed_in": "r²SCAN+U (U = 1 eV on uranium)", "starting_structure": "a measured one from the Crystallography Open Database"}, "ground_state": {"method": "r²SCAN+U", "program": "dft", "energy_above_hull_meV_per_atom": 0, "magnetic_order": "antiferromagnetic"}, "notes_on_the_results": {"notes": ["In the calculated order, spins are opposed in 2/3 of the U–U pairs at 4.07 Å and in all at 4.23 Å. The real crystal's pattern can be another.", "It is an altermagnet, of d-wave type. No translation or inversion takes one spin's atoms to the other's, but a mirror does. So the two spins' bands are split, with a sign that changes across two surfaces through Γ. Of the orders that were searched, the best that isn't an altermagnet lies within 0.5 meV per U of it, which is too close to rank. That compares the best order of each sort on the structure and k-points of the search's rougher runs, and so leaves out what each gains by relaxing. The two oppose about the same shares of the near pairs of spins, so a list of orders by those shares may show them as one. An order that alternates from cell to cell is no altermagnet. For each of the 5 distinct ways to double the cell, the one that is most like this order was also run, with no atom moved from this order's own relaxed structure. The lowest of those, which alternates across the (100) planes, lies within 0.5 meV per U of it, which is too close to rank. The energy that is given for the best other order counts the lowest of the doubled cells too.", "The remaining notes are on the crystal's structure and ground state.", "The ground state's band edges weren't searched for again with spin–orbit coupling, so its gap with that may be too wide."]}, "run_times": {"this_property": ["r²SCAN+U single point with band energies (42 atoms, 80 k-points, bands at 125 k-points, spin-polarised): 12 min on 16 vCPUs (AMD EPYC).", "r²SCAN+U single point, 2 runs (spin-polarised): 4.3 min (42 atoms, 4×4×4 k-mesh) and 26 min (84 atoms, 32 k-points) on 16 vCPUs (AMD EPYC).", "r²SCAN+U single point, 4 runs (84 atoms, 32 k-points, spin-polarised): 6.8 to 18 min each on 32 vCPUs (AMD EPYC), summing to 46 min.", "Together these used 36 vCPU-hours."]}}